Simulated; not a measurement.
{"series": "Ti(CH3)2* → Ti(CH2)(CH3)* + H*, on the clean faces of conductors", "what_changes": "the face", "about": "These values are gathered from the members' own records, and the series may have further members that aren't given here. A pair of members is compared in the methods that have both. The methods disagree on it if two put it in opposite orders, each by more than any stated margin, and it's otherwise too close to tell if one is within that margin. Signs are counted likewise. A percentage is null where the mean size is within the margin. Agreement between methods doesn't show that they're right.", "quantities": [{"quantity": "the reaction's energy, in eV", "methods_and_checks": ["Plane-wave PAW DFT. rev-vdW-DF2 made the structures and vibrations, from starts that learned potentials proposed, and r²SCAN+rVV10, optB88-vdW and RPBE are single points on those structures. optB88-vdW is close kin to rev-vdW-DF2, so their agreement shows little, and RPBE has no dispersion, so it binds large fragments too weakly. A star marks what is adsorbed. Each fragment is alone in its cell on a clean face, where a film that grows is crowded and rough. Energies are electronic, with no zero-point energy unless they say so. Against 9 binding energies of H, O and small molecules on Ru, Rh and Ir, derived from measurements, the mean absolute error was 0.33 eV (29% of the mean size) in rev-vdW-DF2, 0.49 (43%) in r²SCAN+rVV10, 0.33 (29%) in optB88-vdW and 0.29 (25%) in RPBE. In rev-vdW-DF2, all of them were too strong. RPBE's error is mostly that of NH₃ and two alkanes, which it binds too weakly or not at all. In rev-vdW-DF2, 7 differences between them of over 0.2 eV (0.61 on average) were 25% off, and 100% had the right sign. So rev-vdW-DF2 missed our pass mark (0.2 eV and 25%, with differences under 50% off and 85% right in sign). Trends between faces are barely tested. No measured case had a halogen, a precursor or a large ligand, or was on Mo or a compound. In all 26 whole reactions that were checked against tabulated enthalpies (of metal halides, carbonyls and RuO₄), all four methods put the way from the gaseous precursor to the film too far uphill, by a mean 1.6 to 1.9 eV a molecule (47% to 57% of the mean size). Their spread doesn't show this error, and how it's shared among the steps is unknown."], "members": [{"member": "Al₃Ti(110)", "note": "Ti(CH2)(CH3)* has a moment in r²SCAN+rVV10 that differs from rev-vdW-DF2's by over 2 μB, so that energy may include the slab's own magnetism.", "rev-vdW-DF2": 0.27, "r²SCAN+rVV10": 0.19, "optB88-vdW": 0.28, "RPBE": 0.42}, {"member": "C49-TiSi₂(021)", "note": "Ti(CH3)2* is 0.12 eV higher in rev-vdW-DF2 in the lowest pose found with no bond past the usual limit.", "rev-vdW-DF2": -0.24, "r²SCAN+rVV10": -0.32, "optB88-vdW": -0.24, "RPBE": -0.11}, {"member": "C54-TiSi₂(111)", "rev-vdW-DF2": -0.06, "r²SCAN+rVV10": -0.04, "optB88-vdW": 0.05, "RPBE": 0.24}, {"member": "C54-TiSi₂(131)", "rev-vdW-DF2": 0.57, "r²SCAN+rVV10": 0.61, "optB88-vdW": 0.57, "RPBE": 0.67}, {"member": "TiN(100)", "rev-vdW-DF2": 1.03, "r²SCAN+rVV10": 0.9, "optB88-vdW": 0.94, "RPBE": 0.97}, {"member": "TiSi(210)", "rev-vdW-DF2": 0.33, "r²SCAN+rVV10": 0.41, "optB88-vdW": 0.42, "RPBE": 0.64}, {"member": "Ti₅Si₃(0001)", "note": "Ti(CH3)2* has no spin in r²SCAN+rVV10, which would make the slab a stronger magnet. Its energy includes rev-vdW-DF2's change with spin less the clean slab's, of -0.03 eV. Ti(CH3)2* had the program's warning on its electronic state: unconfirmed state. Ti(CH2)(CH3)* has no spin in r²SCAN+rVV10, which would make the slab a stronger magnet. Its energy includes rev-vdW-DF2's change with spin less the clean slab's, of -0.02 eV. Ti(CH2)(CH3)* had the program's warning on its electronic state: changed order, unconfirmed state. H* has no spin in r²SCAN+rVV10, which would make the slab a stronger magnet. Its energy includes rev-vdW-DF2's change with spin less the clean slab's, of -0.03 eV. H* had the program's warning on its electronic state: changed order, unconfirmed state.", "rev-vdW-DF2": -0.92, "r²SCAN+rVV10": -0.94, "optB88-vdW": -0.85, "RPBE": -0.68}], "agreement": {"margin": 0.05, "all methods but RPBE": {"on_each_member's_sign": {"agree": 6, "disagree": 0, "too_close_to_tell": 1}, "on_each_pair's_order": {"agree": 21, "disagree": 0}}, "all methods": {"on_each_member's_sign": {"agree": 6, "disagree": 1}, "on_each_pair's_order": {"agree": 20, "disagree": 0, "too_close_to_tell": 1}}, "r²SCAN+rVV10 against rev-vdW-DF2": {"on_each_member's_sign": {"agree": 6, "disagree": 0, "too_close_to_tell": 1}, "on_each_pair's_order": {"agree": 21, "disagree": 0}, "mean_difference": -0.0243, "mean_absolute_difference_as_percent_of_the_mean_size": 13.2, "mean_absolute_difference_in_changes_between_members_as_percent_of_their_mean_size": 12.3}, "optB88-vdW against rev-vdW-DF2": {"on_each_member's_sign": {"agree": 6, "disagree": 0, "too_close_to_tell": 1}, "on_each_pair's_order": {"agree": 21, "disagree": 0}, "mean_difference": 0.0271, "mean_absolute_difference_as_percent_of_the_mean_size": 10.8, "mean_absolute_difference_in_changes_between_members_as_percent_of_their_mean_size": 10.8}, "RPBE against rev-vdW-DF2": {"on_each_member's_sign": {"agree": 6, "disagree": 1}, "on_each_pair's_order": {"agree": 20, "disagree": 0, "too_close_to_tell": 1}, "mean_difference": 0.167, "mean_absolute_difference_as_percent_of_the_mean_size": 37.7, "mean_absolute_difference_in_changes_between_members_as_percent_of_their_mean_size": 20.6}}}, {"quantity": "the barrier, as the rise from the reactants to the highest of them, the top and the products, in eV", "methods_and_checks": ["Plane-wave PAW DFT. rev-vdW-DF2 made the structures and vibrations, from starts that learned potentials proposed, and r²SCAN+rVV10, optB88-vdW and RPBE are single points on those structures. optB88-vdW is close kin to rev-vdW-DF2, so their agreement shows little, and RPBE has no dispersion, so it binds large fragments too weakly. A star marks what is adsorbed. Each fragment is alone in its cell on a clean face, where a film that grows is crowded and rough. Energies are electronic, with no zero-point energy unless they say so. Against 15 barriers of small molecules on Ru, Rh, Ir and NiAl, derived from measurements (three are those of functionals that match molecular beams, one of them RPBE), the mean absolute error was 0.41 eV (46% of the mean size) in rev-vdW-DF2, 0.50 (55%) in r²SCAN+rVV10, 0.35 (39%) in optB88-vdW and 0.16 (18%) in RPBE. On average rev-vdW-DF2 put the 7 from the gas 0.56 eV (77%) too low, the 5 splittings on the surface 0.29 eV (31%) too low and the 3 recombinations 0.28 eV (22%) too high. In rev-vdW-DF2, 29 differences between them of over 0.2 eV (0.87 on average) were 58% off, and 86% had the right sign. So rev-vdW-DF2 missed our pass mark (0.2 eV and 25%, with differences under 50% off and 85% right in sign). RPBE met it. Trends between faces are barely tested. No measured case had a halogen, a precursor or a large ligand, or was on Mo or a silicide. In all 26 whole reactions that were checked against tabulated enthalpies (of metal halides, carbonyls and RuO₄), all four methods put the way from the gaseous precursor to the film too far uphill, by a mean 1.6 to 1.9 eV a molecule (47% to 57% of the mean size). Their spread doesn't show this error, and how it's shared among the steps is unknown."], "members": [{"member": "Al₃Ti(110)", "note": "Ti(CH2)(CH3)* has a moment in r²SCAN+rVV10 that differs from rev-vdW-DF2's by over 2 μB, so that energy may include the slab's own magnetism. ", "rev-vdW-DF2": 0.75, "r²SCAN+rVV10": 0.85, "optB88-vdW": 0.78, "RPBE": 0.82}, {"member": "C49-TiSi₂(021)", "note": "Ti(CH3)2* is 0.12 eV higher in rev-vdW-DF2 in the lowest pose found with no bond past the usual limit. ", "rev-vdW-DF2": 0.69, "r²SCAN+rVV10": 0.78, "optB88-vdW": 0.73, "RPBE": 0.82}, {"member": "C54-TiSi₂(111)", "rev-vdW-DF2": 0.91, "r²SCAN+rVV10": 1.02, "optB88-vdW": 1.05, "RPBE": 1.29}, {"member": "C54-TiSi₂(131)", "rev-vdW-DF2": 1.0, "r²SCAN+rVV10": 1.05, "optB88-vdW": 1.04, "RPBE": 1.06}, {"member": "TiN(100)", "rev-vdW-DF2": 1.03, "r²SCAN+rVV10": 0.9, "optB88-vdW": 0.94, "RPBE": 0.97}, {"member": "TiSi(210)", "rev-vdW-DF2": 1.05, "r²SCAN+rVV10": 1.09, "optB88-vdW": 1.08, "RPBE": 1.13}, {"member": "Ti₅Si₃(0001)", "note": "Ti(CH3)2* has no spin in r²SCAN+rVV10, which would make the slab a stronger magnet. Its energy includes rev-vdW-DF2's change with spin less the clean slab's, of -0.03 eV. Ti(CH3)2* had the program's warning on its electronic state: unconfirmed state. Ti(CH2)(CH3)* has no spin in r²SCAN+rVV10, which would make the slab a stronger magnet. Its energy includes rev-vdW-DF2's change with spin less the clean slab's, of -0.02 eV. Ti(CH2)(CH3)* had the program's warning on its electronic state: changed order, unconfirmed state. H* has no spin in r²SCAN+rVV10, which would make the slab a stronger magnet. Its energy includes rev-vdW-DF2's change with spin less the clean slab's, of -0.03 eV. H* had the program's warning on its electronic state: changed order, unconfirmed state. The top has no spin in r²SCAN+rVV10, which would make the slab a stronger magnet. Its energy includes rev-vdW-DF2's change with spin less the clean slab's, of -0.03 eV. The top had the program's warning on its electronic state: unconfirmed state.", "rev-vdW-DF2": 0.7, "r²SCAN+rVV10": 0.73, "optB88-vdW": 0.74, "RPBE": 0.81}], "agreement": {"margin": 0.05, "all methods but RPBE": {"on_each_member's_sign": {"agree": 7, "disagree": 0}, "on_each_pair's_order": {"agree": 11, "disagree": 1, "too_close_to_tell": 9}}, "all methods": {"on_each_member's_sign": {"agree": 7, "disagree": 0}, "on_each_pair's_order": {"agree": 11, "disagree": 3, "too_close_to_tell": 7}}, "r²SCAN+rVV10 against rev-vdW-DF2": {"on_each_member's_sign": {"agree": 7, "disagree": 0}, "on_each_pair's_order": {"agree": 13, "disagree": 1, "too_close_to_tell": 7}, "mean_difference": 0.0414, "mean_absolute_difference_as_percent_of_the_mean_size": 9.0, "mean_absolute_difference_in_changes_between_members_as_percent_of_their_mean_size": 45.7}, "optB88-vdW against rev-vdW-DF2": {"on_each_member's_sign": {"agree": 7, "disagree": 0}, "on_each_pair's_order": {"agree": 12, "disagree": 1, "too_close_to_tell": 8}, "mean_difference": 0.0329, "mean_absolute_difference_as_percent_of_the_mean_size": 6.7, "mean_absolute_difference_in_changes_between_members_as_percent_of_their_mean_size": 36.2}, "RPBE against rev-vdW-DF2": {"on_each_member's_sign": {"agree": 7, "disagree": 0}, "on_each_pair's_order": {"agree": 12, "disagree": 3, "too_close_to_tell": 6}, "mean_difference": 0.11, "mean_absolute_difference_as_percent_of_the_mean_size": 14.5, "mean_absolute_difference_in_changes_between_members_as_percent_of_their_mean_size": 75.4}}}]}